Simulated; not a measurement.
{"formula": "MgSnVCl6", "space_group": "P-31c", "property": "magnetic ground state among collinear orders", "method": {"name": "r²SCAN+U (U = 1 eV on V)", "program": "dft", "known_error": "On oxides and halides with a U in our tests, it told rightly whether a magnet has a net moment or is an antiferromagnet in 158 of 184, missed measured ordered moments by 0.3 μB on average, and gave an order to 10 of 11 that really have none. Its competing phases and elements may have used any of our builds. Put on one zero, their energies agreed within 0.13 meV per atom in nine of ten, but about one magnetic run in fifty ended in another state."}, "notes": ["The moments are spins alone, and a site's is that within a sphere whose radius is about 0.4 of its atom's shortest bond.", "The values with spin–orbit coupling rest on a further run, with no atom moved and the spins started along c. All the others leave it out.", "In our tests on five chlorides and bromides, the gap in r²SCAN with a U was up to 1.5 eV too narrow.", "With spin–orbit coupling a gap in r²SCAN+U is usually too narrow, so it needn't be nearer the real one than the gap without."], "caution": "Some of these results are doubtful; see the notes after them.", "structure": {"cell": {"a": 6.456, "c": 12.286}, "sites": [["Mg", "2c", "1/3", "2/3", 0.25], ["Sn", "2b", 0, 0, 0], ["V", "2d", "2/3", "1/3", 0.25], ["Cl", "12i", 0.0007, 0.3616, 0.6353]], "relaxed_in": "r²SCAN+U (U = 1 eV on V)", "starting_structure": "a calculated one from the Alexandria database"}, "values": {"magnetic_order": "antiferromagnetic", "kind_of_order_is_decided_in_this_method": true, "net_moment_μB_per_formula_unit": 0.0, "site_moments_μB": {"V": [2.49, -2.49]}, "with_spin_orbit": {"sizes_of_spin_moments_μB": {"V": 2.49}}, "without_it_on_the_same_k_points": {"sizes_of_spin_moments_μB": {"V": 2.49}}, "list_of_orders": [{"order": "spins opposed in 2/3 of the V–V pairs at 6.46 Å and 1/3 at 7.19 Å", "energy_meV_per_magnetic_atom": -0.7}, {"order": "the ground state's order (spins opposed in none of the V–V pairs at 6.46 Å and all at 7.19 Å)", "energy_meV_per_magnetic_atom": -0.7}, {"order": "spins opposed in 2/3 of the V–V pairs at 6.46 Å and half at 7.19 Å", "energy_meV_per_magnetic_atom": -0.5}, {"order": "spins opposed in none of the V–V pairs at 6.46 Å and half at 7.19 Å", "energy_meV_per_magnetic_atom": -0.3}, {"order": "parallel spins", "energy_meV_per_magnetic_atom": 0}]}, "ground_state": {"method": "r²SCAN+U", "program": "dft", "energy_above_hull_meV_per_atom": 32}, "notes_on_the_results": {"notes": ["By their coarse meshes of k-points, the list's energies can be several meV off.", "The lowest orders that were compared lie within 1 meV per magnetic atom of each other, so in this method the crystal would order only below about 10 K, if at all, unless other pairs of spins couple more strongly.", "Spins are parallel out to 6.46 Å, and opposed in all of the V–V pairs at 7.19 Å and in all at 9.66 Å. The spins form alternating (001) layers, 6.1 Å apart. With its spins parallel, the net moment is 3.00 μB per formula unit, which counts the spin outside the spheres too.", "This is the lowest state found from seven collinear starts. The list's distances and energies, per V, are from rougher runs with fewer k-points, on the structure relaxed from parallel spins. With the full k-points, and relaxed only where that promised a gain, this state lies 0.7 meV per V below parallel spins. Relaxing this order promised next to no gain, so its structure is the one to which the parallel start relaxed. The order that is lowest in the list has no final run to set against this one, so the pattern of the opposed spins is in doubt. The list leaves out further states, from −0.3 up."]}}